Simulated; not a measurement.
{"formula": "Ga2AsP", "space_group": "P-4m2", "property": "quasiparticle band gap", "method": {"name": "G₀W₀ from r²SCAN, without phonons or spin–orbit coupling, but for the values that name the coupling", "program": "dft", "known_error": "In our tests on 44 semiconductors without heavy atoms, none an oxide, G₀W₀ from r²SCAN missed the measured band gap by 0.15 eV on average, and was more often too wide."}, "notes": ["For the gap with spin–orbit coupling, each band edge is moved as the coupling moves it in r²SCAN.", "The DFT code gives the quasiparticle levels, and our own scripts extrapolate them in plane waves and k-points and interpolate them onto a denser mesh of k-points."], "values": {"band_gap_eV": 2.04, "gap_type": "indirect, but nearly direct", "valence_top_at": "Γ", "conduction_bottom_at": "M", "least_direct_gap_eV": 2.08, "least_direct_gap_at": "Γ", "numerical_error_eV": 0.06, "quasiparticle_weight_at_valence_top": 0.78, "quasiparticle_weight_at_conduction_bottom": 0.8, "gap_between_the_same_states_in_r²SCAN_eV": 1.54, "gap_between_the_same_states_with_bare_exchange_eV": 6.6, "band_gap_with_spin_orbit_eV": 1.97, "least_direct_gap_with_spin_orbit_eV": 2.01}, "measured": ["Measured on Ga2AsP (alloy, F-43m): band gap 2.0 eV (300 K).", "Measured on GaP0.5As0.5 (alloy, F-43m): smallest direct gap 2.04 eV (polycrystal, 1e+17 carriers per cm³, 300 K, electroreflectance)."], "structure": {"cell": {"a": 3.929, "c": 5.559}, "sites": [["Ga", "2g", 0, 0.5, 0.2585], ["As", "1a", 0, 0, 0], ["P", "1c", 0.5, 0.5, 0.5]], "relaxed_in": "r²SCAN", "starting_structure": "an ordered model of a disordered alloy, made by putting other elements into a structure from the Materials Project or the Crystallography Open Database and relaxing it with the learned potential PET-OMat"}, "ground_state": {"method": "r²SCAN", "program": "dft", "energy_above_hull_meV_per_atom": 8, "band_gap_eV": 1.55, "magnetic_order": "none"}, "notes_on_the_results": {"notes": ["Other k-points, in another valley or along a flat band, lie so near an edge in energy that whether the gap is direct is too close to tell. Taken at face value, the conduction band is 0.04 eV higher at Γ than at M.", "On 108 k-points, with the screening and the empty bands cut off at 100 eV, G₀W₀'s gap is an unconverged 1.83 eV. Extrapolating the mesh, from 64 and 108 points, changes that by +0.02 eV. Extrapolating the basis, by runs with harder PAW files and cutoffs of up to 400 eV on a coarser mesh, and by a remainder that is fitted to higher cutoffs in small cells, changes it by +0.19 eV. The numerical error is about ±0.06 eV, mostly from the basis."]}, "run_times": {"this_property": ["G₀W₀@r²SCAN quasiparticle energies with their ground state, 7 runs (4 atoms): from 7 s (4 k-points, 218 bands, 100 eV screening cutoff) to 40 s (4 k-points, 1,590 bands, 400 eV screening cutoff) on 4 vCPUs (AMD EPYC), summing to 1.9 min.", "r²SCAN single point with band energies (4 atoms, 96 k-points, bands at 24 k-points): 4 s on 4 vCPUs (AMD EPYC).", "r²SCAN+SOC single point with band energies (4 atoms, 96 k-points, with a search for the band edges over many further k-points): 9 s on 4 vCPUs (AMD EPYC).", "Together these used 8.7 vCPU-minutes."]}}